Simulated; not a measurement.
{"formula": "CaTiO3", "space_group": "Cmcm", "property": "band gap under pressure", "method": {"name": "r²SCAN, from cells of slightly less and more volume with the shape and atoms relaxed, at 0 K", "program": "dft", "known_error": "In our tests of r²SCAN on nine mostly stiff crystals without moments, the gap's dE/d ln V was on average 1.0 eV from the measured one and its dE/dP 7 meV per GPa, though a soft crystal's error per GPa can be many times that."}, "notes": ["The remaining notes are on the crystal's structure and ground state.", "A real form can lie above another if it is made at high pressure or temperature. DFT can also misrank two forms, as r²SCAN puts rutile above anatase, and hcp Co above bcc.", "The gap in r²SCAN is typically 20 to 30% too narrow, by our tests."], "caution": "Some of these results are doubtful; see the notes after them.", "values": {"gap_slope_with_pressure_meV_per_GPa": 14.2, "gap_slope_with_log_volume_eV": -2.71, "least_direct_gap_slope_with_log_volume_eV": -2.74, "hydrostatic_bulk_modulus_GPa": 191}, "measured": ["Measured on CaTiO3 (Pnma): bulk modulus 176 GPa.", "Measured on CaTiO3 (Pnma): bulk modulus 175 GPa (ultrasonic interferometry).", "Measured on CaTiO3 (Pnma): bulk modulus 180.6 GPa (X-ray diffraction in a diamond-anvil cell)."], "structure": {"cell": {"a": 7.6, "b": 7.676, "c": 7.667}, "sites": [["Ca", "4c", 0, 0.0099, 0.25], ["Ca", "4c", 0, 0.5148, 0.25], ["Ti", "8d", 0.25, 0.25, 0], ["O", "8e", 0.2054, 0, 0], ["O", "8f", 0, 0.2918, 0.0439], ["O", "8g", 0.2048, 0.7449, 0.25]], "relaxed_in": "r²SCAN", "starting_structure": "a calculated one from the Materials Project"}, "ground_state": {"method": "r²SCAN", "program": "dft", "energy_above_hull_meV_per_atom": 12, "band_gap_eV": 2.56, "magnetic_order": "none"}, "notes_on_the_results": {"notes": ["With 2% less and more volume (steps of 0.02 in ln V), and the shape and atoms relaxed, the pressure changes by +3.98 and −3.67 GPa, which is a bulk modulus of 191 GPa. Each 1% of volume changes a by 0.37%, b by 0.31% and c by 0.32%.", "The r²SCAN gap changes by +54 meV when squeezed and by −55 meV when stretched, so dE/d ln V is −2.71 eV and dE/dP is 14.2 meV per GPa.", "The least direct gap changes by +54 meV when squeezed and by −55 meV when stretched, so its dE/d ln V is −2.74 eV and its dE/dP is 14.3 meV per GPa.", "A small strain leads to a lower energy, so the structure may be unstable, and these results are for it with its symmetry kept.", "The remaining notes are on the crystal's structure and ground state.", "The crystal lies 12 meV per atom above another structure of this formula, a measured one (COD 1567488) in space group Pnma."]}, "run_times": {"this_property": ["r²SCAN relaxation in a fixed cell, 6 runs (20 atoms, 192 k-points): from 12 s (2 steps) to 68 s (5 steps) on 16 vCPUs, summing to 3.0 min.", "r²SCAN single point with band energies, 3 runs (20 atoms, 36 k-points, bands at 42 k-points): 19 to 20 s each on 4 vCPUs (Intel Xeon), summing to 58 s.", "Together these used 53 vCPU-minutes."]}}